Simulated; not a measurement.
{"material": "amorphous Nd₂Zr₂O₇ on 4H-SiC", "family": "amorphous insulators on GaN and silicon carbide", "design": {"channel": "4H-SiC", "host": "Nd", "guest": "Zr", "share": 0.5, "nitrogen": 0}, "what": "one periodic stack of amorphous Nd₂Zr₂O₇ and 4H-SiC(0001), with two interfaces", "formula": "Nd16Zr16C120H24O68Si120", "method": "Quenched from the melt with the learned potential PET-MAD, and partly relaxed in r²SCAN (our DFT code) with the channel's inner planes held. The barriers use this stack's line-up, HSE06 edges for the channel, and dielectric-dependent PBE0 edges for the vibrating glass. The channel is two mirrored halves, whose backs are capped with hydrogen and face each other across a gap.", "check_against_measurements": {"summary": "Barriers for holes were compared with 18 photoemission values from three groups, mostly of simple oxides on GaN. A change of insulator within one group's values was 0.63 eV off, against 1.03 eV for predicting no change, but among the metal oxides alone it was hardly better than predicting no change. Barriers for electrons failed the same check (1.6 eV off, no better than no change), and oxynitrides, the interface's own dipole and the other properties are unchecked.", "properties": {"barrier for holes": {"bar": "missed, with an error in a change of 0.63 eV, where 0.5 was allowed and predicting no change gives 1.03", "least_change_taken_as_resolved": "0.65 eV"}}, "failed": {"barrier for electrons": "an error in a change of 1.63 eV, against a bar of 0.50 and 1.60 for predicting no change"}}, "known_limit": "Against 12 measured cases on GaN and SiC, ten of this method's conduction edges were within about 0.8 eV, as often high as low. MgO's was about 3 eV too low, and that of an oxide of Al and Ti 1.5 eV too high. So a change in the barrier for electrons between insulators was no better than predicting none. Where our DFT code holds a lanthanide's 4f shell in the core, it uses pslibrary's PAW files with an added f projector. That projector was set by agreement with VASP, so a repeat in VASP isn't wholly independent.", "caveats": ["The learned potential treated Nd as La. DFT has Nd with its 4f shell in the core, so the edges leave out any 4f levels.", "By our own rule, a cell is partly crystallised if its cations' strongest Bragg peak is over half a perfect crystal's. Glassy ones have 0.15 to 0.4 of it, and some lie between.", "The hybrid's gaps of these glasses can miss those of real films by about 2 eV either way. Silica's is 9.9 eV against a measured 8.9 (Afanas'ev and Stesmans, 2000), and MgO's barriers on GaN are 2.3 eV for holes and 0.1 for electrons, against a measured 1.2 and 2.8 (Supardan and colleagues, 2019)."], "quench_ps": 13.8, "partly_crystallised": false, "strongest_bragg_peak_of_the_cations": 0.267, "barriers_ev": {"electrons": 1.178, "holes": 1.227}, "r2scan_gap_at_one_k_point_ev": 0.682, "largest_force_left_ev_angstrom": 0.118, "structure_from_learned_potential": {"lattice_angstrom": [[9.228, 5.328, 0.0], [-9.228, 5.328, 0.0], [0.0, 0.0, 44.907]], "sites_fractional": [["Si", 0.0002, 0.5004, 0.6076], ["Si", 0.1629, 0.8317, 0.6106], ["Si", 0.9998, 0.0004, 0.611], ["Si", 0.1683, 0.3373, 0.611], ["Si", 0.3349, 0.6699, 0.6115], ["Si", 0.3335, 0.1673, 0.6025], ["Si", 0.5014, 0.505, 0.6115], ["Si", 0.6682, 0.8339, 0.6093], ["Si", 0.501, 0.9988, 0.6097], ["Si", 0.6697, 0.3322, 0.6115], ["Si", 0.8338, 0.6665, 0.6122], ["Si", 0.83, 0.1664, 0.6114], ["C", 0.1682, 0.6683, 0.5962], ["C", 0.3323, 0.999, 0.5962], ["C", 0.1671, 0.1691, 0.5962], ["C", 0.3343, 0.5025, 0.5968], ["C", 0.5, 0.8332, 0.5955], ["C", 0.5018, 0.3357, 0.5974], ["C", 0.6679, 0.6659, 0.5961], ["C", 0.8348, 0.0025, 0.5963], ["C", 0.6651, 0.1664, 0.5958], ["C", 0.8323, 0.4998, 0.5962], ["C", 0.999, 0.8334, 0.5964], ["C", 0.9997, 0.3317, 0.5964], ["Si", 0.1665, 0.6664, 0.5542], ["Si", 0.3329, 0.9992, 0.5535], ["Si", 0.166, 0.167, 0.5536], ["Si", 0.3338, 0.5012, 0.5547], ["Si", 0.5002, 0.8331, 0.5541], ["Si", 0.5012, 0.3347, 0.5539], ["Si", 0.667, 0.6667, 0.5545], ["Si", 0.8333, 0.0003, 0.5545], ["Si", 0.6669, 0.1666, 0.5543], ["Si", 0.8335, 0.5001, 0.5543], ["Si", 0.9988, 0.8326, 0.5546], ["Si", 0.9997, 0.3332, 0.5543], ["C", 0.1667, 0.5, 0.5403], ["C", 0.3333, 0.8333, 0.5403], ["C", 0.1667, 1.0, 0.5403], ["C", 0.3333, 0.3333, 0.5403], ["C", 0.5, 0.6667, 0.5403], ["C", 0.5, 0.1667, 0.5403], ["C", 0.6667, 0.5, 0.5403], ["C", 0.8333, 0.8333, 0.5403], ["C", 0.6667, 1.0, 0.5403], ["C", 0.8333, 0.3333, 0.5403], ["C", 0.0, 0.6667, 0.5403], ["C", 0.0, 0.1667, 0.5403], ["Si", 0.1667, 0.5, 0.4981], ["Si", 0.3333, 0.8333, 0.4981], ["Si", 0.1667, 1.0, 0.4981], ["Si", 0.3333, 0.3333, 0.4981], ["Si", 0.5, 0.6667, 0.4981], ["Si", 0.5, 0.1667, 0.4981], ["Si", 0.6667, 0.5, 0.4981], ["Si", 0.8333, 0.8333, 0.4981], ["Si", 0.6667, 1.0, 0.4981], ["Si", 0.8333, 0.3333, 0.4981], ["Si", 0.0, 0.6667, 0.4981], ["Si", 0.0, 0.1667, 0.4981], ["C", 0.1667, 0.6667, 0.4841], ["C", 0.3333, 0.0, 0.4841], ["C", 0.1667, 0.1667, 0.4841], ["C", 0.3333, 0.5, 0.4841], ["C", 0.5, 0.8333, 0.4841], ["C", 0.5, 0.3333, 0.4841], ["C", 0.6667, 0.6667, 0.4841], ["C", 0.8333, 0.0, 0.4841], ["C", 0.6667, 0.1667, 0.4841], ["C", 0.8333, 0.5, 0.4841], ["C", 0.0, 0.8333, 0.4841], ["C", 0.0, 0.3333, 0.4841], ["Si", 0.1667, 0.6667, 0.442], ["Si", 0.3333, 0.0, 0.442], ["Si", 0.1667, 0.1667, 0.442], ["Si", 0.3333, 0.5, 0.442], ["Si", 0.5, 0.8333, 0.442], ["Si", 0.5, 0.3333, 0.442], ["Si", 0.6667, 0.6667, 0.442], ["Si", 0.8333, 0.0, 0.442], ["Si", 0.6667, 0.1667, 0.442], ["Si", 0.8333, 0.5, 0.442], ["Si", 0.0, 0.8333, 0.442], ["Si", 0.0, 0.3333, 0.442], ["C", 1.0, 0.5, 0.4281], ["C", 0.1667, 0.8333, 0.4281], ["C", 0.0, 0.0, 0.4281], ["C", 0.1667, 0.3333, 0.4281], ["C", 0.3333, 0.6667, 0.4281], ["C", 0.3333, 0.1667, 0.4281], ["C", 0.5, 0.5, 0.4281], ["C", 0.6667, 0.8333, 0.4281], ["C", 0.5, 1.0, 0.4281], ["C", 0.6667, 0.3333, 0.4281], ["C", 0.8333, 0.6667, 0.4281], ["C", 0.8333, 0.1667, 0.4281], ["Si", 1.0, 0.5, 0.386], ["Si", 0.1667, 0.8333, 0.386], ["Si", 0.0, 0.0, 0.386], ["Si", 0.1667, 0.3333, 0.386], ["Si", 0.3333, 0.6667, 0.386], ["Si", 0.3333, 0.1667, 0.386], ["Si", 0.5, 0.5, 0.386], ["Si", 0.6667, 0.8333, 0.386], ["Si", 0.5, 1.0, 0.386], ["Si", 0.6667, 0.3333, 0.386], ["Si", 0.8333, 0.6667, 0.386], ["Si", 0.8333, 0.1667, 0.386], ["C", 0.1667, 0.6667, 0.3719], ["C", 0.3333, 0.0, 0.3719], ["C", 0.1667, 0.1667, 0.3719], ["C", 0.3333, 0.5, 0.3719], ["C", 0.5, 0.8333, 0.3719], ["C", 0.5, 0.3333, 0.3719], ["C", 0.6667, 0.6667, 0.3719], ["C", 0.8333, 0.0, 0.3719], ["C", 0.6667, 0.1667, 0.3719], ["C", 0.8333, 0.5, 0.3719], ["C", 0.0, 0.8333, 0.3719], ["C", 0.0, 0.3333, 0.3719], ["H", 0.1667, 0.6667, 0.3481], ["H", 0.3333, 0.0, 0.3481], ["H", 0.1667, 0.1667, 0.3481], ["H", 0.3333, 0.5, 0.3481], ["H", 0.5, 0.8333, 0.3481], ["H", 0.5, 0.3333, 0.3481], ["H", 0.6667, 0.6667, 0.3481], ["H", 0.8333, 0.0, 0.3481], ["H", 0.6667, 0.1667, 0.3481], ["H", 0.8333, 0.5, 0.3481], ["H", 0.0, 0.8333, 0.3481], ["H", 0.0, 0.3333, 0.3481], ["Si", 0.9991, 0.5007, 0.0021], ["Si", 0.1663, 0.8314, 0.9994], ["Si", 0.9993, 0.0009, 0.9988], ["Si", 0.1689, 0.3402, 0.0006], ["Si", 0.3353, 0.6704, 0.0009], ["Si", 0.3274, 0.1601, 0.9996], ["Si", 0.4999, 0.5035, 0.9976], ["Si", 0.6662, 0.8408, 0.9983], ["Si", 0.5019, 0.0041, 0.9986], ["Si", 0.666, 0.335, 0.0008], ["Si", 0.8337, 0.6674, 0.9993], ["Si", 0.837, 0.1711, 0.9999], ["C", 0.1664, 0.6674, 0.0145], ["C", 0.3332, 0.9984, 0.0135], ["C", 0.1649, 0.1684, 0.0131], ["C", 0.3361, 0.5032, 0.014], ["C", 0.5012, 0.8382, 0.0136], ["C", 0.4961, 0.3327, 0.0125], ["C", 0.6669, 0.6706, 0.0121], ["C", 0.8348, 0.0029, 0.0132], ["C", 0.6686, 0.1689, 0.0136], ["C", 0.8321, 0.5018, 0.0145], ["C", 0.0002, 0.8349, 0.013], ["C", 0.0009, 0.3351, 0.0148], ["Si", 0.1668, 0.6672, 0.0564], ["Si", 0.3336, 0.9995, 0.0558], ["Si", 0.1662, 0.1668, 0.0558], ["Si", 0.3342, 0.5005, 0.056], ["Si", 0.5005, 0.8345, 0.0558], ["Si", 0.4989, 0.3333, 0.0554], ["Si", 0.6665, 0.6674, 0.0552], ["Si", 0.8336, 0.0002, 0.0557], ["Si", 0.6669, 0.1667, 0.0559], ["Si", 0.8329, 0.5005, 0.0564], ["Si", 0.9998, 0.8337, 0.0556], ["Si", 0.0, 0.3333, 0.0566], ["C", 0.1667, 0.5, 0.07], ["C", 0.3333, 0.8333, 0.07], ["C", 0.1667, 1.0, 0.07], ["C", 0.3333, 0.3333, 0.07], ["C", 0.5, 0.6667, 0.07], ["C", 0.5, 0.1667, 0.07], ["C", 0.6667, 0.5, 0.07], ["C", 0.8333, 0.8333, 0.07], ["C", 0.6667, 1.0, 0.07], ["C", 0.8333, 0.3333, 0.07], ["C", 0.0, 0.6667, 0.07], ["C", 0.0, 0.1667, 0.07], ["Si", 0.1667, 0.5, 0.1121], ["Si", 0.3333, 0.8333, 0.1121], ["Si", 0.1667, 1.0, 0.1121], ["Si", 0.3333, 0.3333, 0.1121], ["Si", 0.5, 0.6667, 0.1121], ["Si", 0.5, 0.1667, 0.1121], ["Si", 0.6667, 0.5, 0.1121], ["Si", 0.8333, 0.8333, 0.1121], ["Si", 0.6667, 1.0, 0.1121], ["Si", 0.8333, 0.3333, 0.1121], ["Si", 0.0, 0.6667, 0.1121], ["Si", 0.0, 0.1667, 0.1121], ["C", 0.1667, 0.6667, 0.1262], ["C", 0.3333, 0.0, 0.1262], ["C", 0.1667, 0.1667, 0.1262], ["C", 0.3333, 0.5, 0.1262], ["C", 0.5, 0.8333, 0.1262], ["C", 0.5, 0.3333, 0.1262], ["C", 0.6667, 0.6667, 0.1262], ["C", 0.8333, 0.0, 0.1262], ["C", 0.6667, 0.1667, 0.1262], ["C", 0.8333, 0.5, 0.1262], ["C", 0.0, 0.8333, 0.1262], ["C", 0.0, 0.3333, 0.1262], ["Si", 0.1667, 0.6667, 0.1682], ["Si", 0.3333, 0.0, 0.1682], ["Si", 0.1667, 0.1667, 0.1682], ["Si", 0.3333, 0.5, 0.1682], ["Si", 0.5, 0.8333, 0.1682], ["Si", 0.5, 0.3333, 0.1682], ["Si", 0.6667, 0.6667, 0.1682], ["Si", 0.8333, 0.0, 0.1682], ["Si", 0.6667, 0.1667, 0.1682], ["Si", 0.8333, 0.5, 0.1682], ["Si", 0.0, 0.8333, 0.1682], ["Si", 0.0, 0.3333, 0.1682], ["C", 1.0, 0.5, 0.1821], ["C", 0.1667, 0.8333, 0.1821], ["C", 0.0, 0.0, 0.1821], ["C", 0.1667, 0.3333, 0.1821], ["C", 0.3333, 0.6667, 0.1821], ["C", 0.3333, 0.1667, 0.1821], ["C", 0.5, 0.5, 0.1821], ["C", 0.6667, 0.8333, 0.1821], ["C", 0.5, 1.0, 0.1821], ["C", 0.6667, 0.3333, 0.1821], ["C", 0.8333, 0.6667, 0.1821], ["C", 0.8333, 0.1667, 0.1821], ["Si", 1.0, 0.5, 0.2243], ["Si", 0.1667, 0.8333, 0.2243], ["Si", 0.0, 0.0, 0.2243], ["Si", 0.1667, 0.3333, 0.2243], ["Si", 0.3333, 0.6667, 0.2243], ["Si", 0.3333, 0.1667, 0.2243], ["Si", 0.5, 0.5, 0.2243], ["Si", 0.6667, 0.8333, 0.2243], ["Si", 0.5, 1.0, 0.2243], ["Si", 0.6667, 0.3333, 0.2243], ["Si", 0.8333, 0.6667, 0.2243], ["Si", 0.8333, 0.1667, 0.2243], ["C", 0.1667, 0.6667, 0.2383], ["C", 0.3333, 0.0, 0.2383], ["C", 0.1667, 0.1667, 0.2383], ["C", 0.3333, 0.5, 0.2383], ["C", 0.5, 0.8333, 0.2383], ["C", 0.5, 0.3333, 0.2383], ["C", 0.6667, 0.6667, 0.2383], ["C", 0.8333, 0.0, 0.2383], ["C", 0.6667, 0.1667, 0.2383], ["C", 0.8333, 0.5, 0.2383], ["C", 0.0, 0.8333, 0.2383], ["C", 0.0, 0.3333, 0.2383], ["H", 0.1667, 0.6667, 0.2621], ["H", 0.3333, 0.0, 0.2621], ["H", 0.1667, 0.1667, 0.2621], ["H", 0.3333, 0.5, 0.2621], ["H", 0.5, 0.8333, 0.2621], ["H", 0.5, 0.3333, 0.2621], ["H", 0.6667, 0.6667, 0.2621], ["H", 0.8333, 0.0, 0.2621], ["H", 0.6667, 0.1667, 0.2621], ["H", 0.8333, 0.5, 0.2621], ["H", 0.0, 0.8333, 0.2621], ["H", 0.0, 0.3333, 0.2621], ["O", 0.8801, 0.8811, 0.7413], ["O", 0.2945, 0.9684, 0.8999], ["Nd", 0.2164, 0.1433, 0.8565], ["Nd", 0.9205, 0.8597, 0.6855], ["O", 0.4421, 0.7221, 0.8422], ["Nd", 0.0215, 0.4718, 0.8676], ["O", 0.1641, 0.3545, 0.9637], ["O", 0.3077, 0.1351, 0.9632], ["O", 0.9486, 0.1634, 0.7811], ["O", 0.1863, 0.7063, 0.8539], ["O", 0.0175, 0.5737, 0.9123], ["O", 0.4814, 0.8285, 0.6971], ["O", 0.1858, 0.3906, 0.8469], ["O", 0.8156, 0.1743, 0.6469], ["Zr", 0.6499, 0.0695, 0.6802], ["O", 0.9954, 0.497, 0.9655], ["O", 0.4914, 0.9908, 0.6455], ["O", 0.8254, 0.7813, 0.8173], ["O", 0.6646, 0.828, 0.6451], ["O", 0.7176, 0.7866, 0.87], ["Zr", 0.2269, 0.3287, 0.6892], ["Nd", 0.6502, 0.3718, 0.8581], ["O", 0.331, 0.6681, 0.9649], ["Nd", 0.9992, 0.9649, 0.7892], ["Nd", 0.7385, 0.7641, 0.926], ["O", 0.6061, 0.7058, 0.7748], ["O", 0.7015, 0.961, 0.8233], ["O", 0.8865, 0.6035, 0.7117], ["Nd", 0.3926, 0.5331, 0.8724], ["O", 0.4322, 0.3267, 0.8791], ["Zr", 0.1753, 0.551, 0.9364], ["O", 0.1059, 0.3727, 0.9087], ["O", 0.3399, 0.6792, 0.6476], ["O", 0.5179, 0.0226, 0.9619], ["O", 0.6736, 0.3361, 0.6471], ["Zr", 0.4636, 0.3936, 0.7909], ["Zr", 0.0668, 0.7164, 0.7406], ["O", 0.0625, 0.3558, 0.7067], ["O", 0.6688, 0.8622, 0.9622], ["O", 0.7217, 0.2816, 0.9115], ["Zr", 0.7386, 0.6618, 0.7483], ["O", 0.3335, 0.4718, 0.7723], ["Nd", 0.4645, 0.3128, 0.9313], ["Nd", 0.6177, 0.1008, 0.8027], ["O", 0.4569, 0.9097, 0.7753], ["O", 0.6682, 0.667, 0.7029], ["Nd", 0.9081, 0.1392, 0.7305], ["O", 0.8477, 0.0695, 0.9107], ["Nd", 0.3863, 0.6847, 0.7458], ["O", 0.1204, 0.143, 0.7149], ["O", 0.8003, 0.2316, 0.8495], ["O", 0.5345, 0.5193, 0.8284], ["Zr", 0.1517, 0.9526, 0.9308], ["Zr", 0.915, 0.787, 0.8577], ["Nd", 0.2454, 0.8181, 0.8074], ["O", 0.9706, 0.0498, 0.8539], ["Zr", 0.3025, 0.8464, 0.6812], ["O", 0.1037, 0.9111, 0.8338], ["Nd", 0.3095, 0.1012, 0.7298], ["O", 0.1775, 0.1491, 0.9128], ["O", 0.8363, 0.6583, 0.9623], ["O", 0.7561, 0.2559, 0.7033], ["O", 0.5027, 0.5114, 0.6476], ["O", 0.1666, 0.3371, 0.6467], ["O", 0.8688, 0.5798, 0.8544], ["O", 0.1608, 0.8259, 0.9628], ["O", 0.1714, 0.8306, 0.6462], ["O", 0.1529, 0.8866, 0.7061], ["Nd", 0.131, 0.3765, 0.797], ["O", 0.6706, 0.3412, 0.9642], ["O", 0.259, 0.2221, 0.8015], ["O", 0.0032, 0.0038, 0.9612], ["O", 0.159, 0.6245, 0.7696], ["O", 0.4312, 0.9904, 0.8398], ["O", 0.4999, 0.504, 0.961], ["O", 0.318, 0.6662, 0.9028], ["O", 0.9002, 0.6646, 0.7696], ["O", 0.3699, 0.5283, 0.7029], ["O", 0.5653, 0.2879, 0.8095], ["Zr", 0.8297, 0.4907, 0.9352], ["Zr", 0.7856, 0.04, 0.8641], ["O", 0.4457, 0.0443, 0.6993], ["O", 0.8496, 0.1774, 0.9628], ["O", 0.8376, 0.6618, 0.6479], ["Zr", 0.6201, 0.7439, 0.8199], ["Nd", 0.9624, 0.4588, 0.6817], ["Nd", 0.6211, 0.4234, 0.6896], ["O", 0.9758, 0.8435, 0.9036], ["O", 0.0132, 0.0118, 0.6461], ["O", 0.1836, 0.666, 0.7077], ["O", 0.5869, 0.9686, 0.8933], ["Zr", 0.6755, 0.0917, 0.9313], ["O", 0.7672, 0.9878, 0.6953], ["O", 0.5738, 0.4338, 0.7511], ["O", 0.6935, 0.5257, 0.9101], ["Zr", 0.0347, 0.1892, 0.9336], ["Zr", 0.3701, 0.8547, 0.8762], ["Zr", 0.5218, 0.6869, 0.6759], ["O", 0.1685, 0.9086, 0.7659], ["O", 0.3826, 0.2722, 0.6911]]}, "structure_after_r2scan": {"lattice_angstrom": [[9.228, 5.328, 0.0], [-9.228, 5.328, 0.0], [0.0, 0.0, 44.907]], "sites_fractional": [["Si", 0.0002, 0.501, 0.6021], ["Si", 0.1624, 0.8317, 0.6112], ["Si", 0.9997, 0.9989, 0.612], ["Si", 0.1697, 0.3368, 0.6125], ["Si", 0.3362, 0.6685, 0.6122], ["Si", 0.3333, 0.1663, 0.6035], ["Si", 0.5023, 0.503, 0.6123], ["Si", 0.6653, 0.8326, 0.6097], ["Si", 0.5004, 0.9972, 0.6105], ["Si", 0.6705, 0.3308, 0.6127], ["Si", 0.8337, 0.6694, 0.6126], ["Si", 0.8281, 0.163, 0.6127], ["C", 0.1688, 0.6678, 0.5964], ["C", 0.332, 0.9982, 0.5967], ["C", 0.1668, 0.169, 0.597], ["C", 0.3346, 0.5009, 0.5976], ["C", 0.4983, 0.8322, 0.5956], ["C", 0.503, 0.3345, 0.5981], ["C", 0.6671, 0.6656, 0.5965], ["C", 0.8342, 0.0012, 0.597], ["C", 0.6656, 0.1657, 0.5967], ["C", 0.8322, 0.5004, 0.5967], ["C", 0.9994, 0.8332, 0.5966], ["C", 0.9995, 0.3314, 0.5978], ["Si", 0.1675, 0.6673, 0.5537], ["Si", 0.3329, 0.9993, 0.5538], ["Si", 0.1664, 0.1671, 0.5541], ["Si", 0.3343, 0.5009, 0.5552], ["Si", 0.5001, 0.8328, 0.5544], ["Si", 0.5009, 0.3338, 0.5543], ["Si", 0.6668, 0.667, 0.5548], ["Si", 0.8327, 0.9996, 0.555], ["Si", 0.6665, 0.1658, 0.5549], ["Si", 0.8326, 0.5002, 0.5539], ["Si", 0.9989, 0.8331, 0.5549], ["Si", 0.9997, 0.3323, 0.5541], ["C", 0.1667, 0.5, 0.5403], ["C", 0.3333, 0.8333, 0.5403], ["C", 0.1667, 1.0, 0.5403], ["C", 0.3333, 0.3333, 0.5403], ["C", 0.5, 0.6667, 0.5403], ["C", 0.5, 0.1667, 0.5403], ["C", 0.6667, 0.5, 0.5403], ["C", 0.8333, 0.8333, 0.5403], ["C", 0.6667, 1.0, 0.5403], ["C", 0.8333, 0.3333, 0.5403], ["C", 0.0, 0.6667, 0.5403], ["C", 0.0, 0.1667, 0.5403], ["Si", 0.1667, 0.5, 0.4981], ["Si", 0.3333, 0.8333, 0.4981], ["Si", 0.1667, 1.0, 0.4981], ["Si", 0.3333, 0.3333, 0.4981], ["Si", 0.5, 0.6667, 0.4981], ["Si", 0.5, 0.1667, 0.4981], ["Si", 0.6667, 0.5, 0.4981], ["Si", 0.8333, 0.8333, 0.4981], ["Si", 0.6667, 1.0, 0.4981], ["Si", 0.8333, 0.3333, 0.4981], ["Si", 0.0, 0.6667, 0.4981], ["Si", 0.0, 0.1667, 0.4981], ["C", 0.1667, 0.6667, 0.4841], ["C", 0.3333, 0.0, 0.4841], ["C", 0.1667, 0.1667, 0.4841], ["C", 0.3333, 0.5, 0.4841], ["C", 0.5, 0.8333, 0.4841], ["C", 0.5, 0.3333, 0.4841], ["C", 0.6667, 0.6667, 0.4841], ["C", 0.8333, 0.0, 0.4841], ["C", 0.6667, 0.1667, 0.4841], ["C", 0.8333, 0.5, 0.4841], ["C", 0.0, 0.8333, 0.4841], ["C", 0.0, 0.3333, 0.4841], ["Si", 0.1667, 0.6667, 0.442], ["Si", 0.3333, 0.0, 0.442], ["Si", 0.1667, 0.1667, 0.442], ["Si", 0.3333, 0.5, 0.442], ["Si", 0.5, 0.8333, 0.442], ["Si", 0.5, 0.3333, 0.442], ["Si", 0.6667, 0.6667, 0.442], ["Si", 0.8333, 0.0, 0.442], ["Si", 0.6667, 0.1667, 0.442], ["Si", 0.8333, 0.5, 0.442], ["Si", 0.0, 0.8333, 0.442], ["Si", 0.0, 0.3333, 0.442], ["C", 1.0, 0.5, 0.4281], ["C", 0.1667, 0.8333, 0.4281], ["C", 0.0, 0.0, 0.4281], ["C", 0.1667, 0.3333, 0.4281], ["C", 0.3333, 0.6667, 0.4281], ["C", 0.3333, 0.1667, 0.4281], ["C", 0.5, 0.5, 0.4281], ["C", 0.6667, 0.8333, 0.4281], ["C", 0.5, 1.0, 0.4281], ["C", 0.6667, 0.3333, 0.4281], ["C", 0.8333, 0.6667, 0.4281], ["C", 0.8333, 0.1667, 0.4281], ["Si", 1.0, 0.5, 0.386], ["Si", 0.1667, 0.8333, 0.386], ["Si", 0.0, 0.0, 0.386], ["Si", 0.1667, 0.3333, 0.386], ["Si", 0.3333, 0.6667, 0.386], ["Si", 0.3333, 0.1667, 0.386], ["Si", 0.5, 0.5, 0.386], ["Si", 0.6667, 0.8333, 0.386], ["Si", 0.5, 1.0, 0.386], ["Si", 0.6667, 0.3333, 0.386], ["Si", 0.8333, 0.6667, 0.386], ["Si", 0.8333, 0.1667, 0.386], ["C", 0.1667, 0.6667, 0.3719], ["C", 0.3333, 0.0, 0.3719], ["C", 0.1667, 0.1667, 0.3719], ["C", 0.3333, 0.5, 0.3719], ["C", 0.5, 0.8333, 0.3719], ["C", 0.5, 0.3333, 0.3719], ["C", 0.6667, 0.6667, 0.3719], ["C", 0.8333, 0.0, 0.3719], ["C", 0.6667, 0.1667, 0.3719], ["C", 0.8333, 0.5, 0.3719], ["C", 0.0, 0.8333, 0.3719], ["C", 0.0, 0.3333, 0.3719], ["H", 0.1667, 0.6667, 0.3481], ["H", 0.3333, 0.0, 0.3481], ["H", 0.1667, 0.1667, 0.3481], ["H", 0.3333, 0.5, 0.3481], ["H", 0.5, 0.8333, 0.3481], ["H", 0.5, 0.3333, 0.3481], ["H", 0.6667, 0.6667, 0.3481], ["H", 0.8333, 0.0, 0.3481], ["H", 0.6667, 0.1667, 0.3481], ["H", 0.8333, 0.5, 0.3481], ["H", 0.0, 0.8333, 0.3481], ["H", 0.0, 0.3333, 0.3481], ["Si", 0.9987, 0.4991, 0.0021], ["Si", 0.1662, 0.83, 1.0], ["Si", 0.9994, 0.9988, 0.9988], ["Si", 0.1674, 0.3373, 0.0004], ["Si", 0.3329, 0.6675, 0.0008], ["Si", 0.3289, 0.1594, 0.9994], ["Si", 0.498, 0.5, 0.998], ["Si", 0.6655, 0.8366, 0.9979], ["Si", 0.5019, 0.0018, 0.9987], ["Si", 0.6651, 0.3338, 0.0009], ["Si", 0.833, 0.6658, 0.9992], ["Si", 0.8361, 0.1685, 0.9994], ["C", 0.1656, 0.6658, 0.0148], ["C", 0.3336, 0.9973, 0.0136], ["C", 0.1653, 0.1668, 0.0129], ["C", 0.3344, 0.5009, 0.014], ["C", 0.5004, 0.8352, 0.0133], ["C", 0.4959, 0.331, 0.013], ["C", 0.666, 0.6678, 0.0122], ["C", 0.834, 0.0005, 0.0129], ["C", 0.6685, 0.1677, 0.0134], ["C", 0.832, 0.5005, 0.0145], ["C", 0.9996, 0.8332, 0.0131], ["C", 0.0, 0.333, 0.0146], ["Si", 0.1665, 0.6668, 0.0563], ["Si", 0.3337, 0.9993, 0.0557], ["Si", 0.1662, 0.1666, 0.0555], ["Si", 0.3338, 0.5, 0.0559], ["Si", 0.5002, 0.8339, 0.0555], ["Si", 0.4988, 0.3328, 0.0555], ["Si", 0.6663, 0.6669, 0.055], ["Si", 0.8335, 0.9999, 0.0554], ["Si", 0.667, 0.1665, 0.0557], ["Si", 0.8329, 0.5003, 0.0562], ["Si", 0.9996, 0.8333, 0.0556], ["Si", 0.9998, 0.3328, 0.0563], ["C", 0.1667, 0.5, 0.07], ["C", 0.3333, 0.8333, 0.07], ["C", 0.1667, 1.0, 0.07], ["C", 0.3333, 0.3333, 0.07], ["C", 0.5, 0.6667, 0.07], ["C", 0.5, 0.1667, 0.07], ["C", 0.6667, 0.5, 0.07], ["C", 0.8333, 0.8333, 0.07], ["C", 0.6667, 1.0, 0.07], ["C", 0.8333, 0.3333, 0.07], ["C", 0.0, 0.6667, 0.07], ["C", 0.0, 0.1667, 0.07], ["Si", 0.1667, 0.5, 0.1121], ["Si", 0.3333, 0.8333, 0.1121], ["Si", 0.1667, 1.0, 0.1121], ["Si", 0.3333, 0.3333, 0.1121], ["Si", 0.5, 0.6667, 0.1121], ["Si", 0.5, 0.1667, 0.1121], ["Si", 0.6667, 0.5, 0.1121], ["Si", 0.8333, 0.8333, 0.1121], ["Si", 0.6667, 1.0, 0.1121], ["Si", 0.8333, 0.3333, 0.1121], ["Si", 0.0, 0.6667, 0.1121], ["Si", 0.0, 0.1667, 0.1121], ["C", 0.1667, 0.6667, 0.1262], ["C", 0.3333, 0.0, 0.1262], ["C", 0.1667, 0.1667, 0.1262], ["C", 0.3333, 0.5, 0.1262], ["C", 0.5, 0.8333, 0.1262], ["C", 0.5, 0.3333, 0.1262], ["C", 0.6667, 0.6667, 0.1262], ["C", 0.8333, 0.0, 0.1262], ["C", 0.6667, 0.1667, 0.1262], ["C", 0.8333, 0.5, 0.1262], ["C", 0.0, 0.8333, 0.1262], ["C", 0.0, 0.3333, 0.1262], ["Si", 0.1667, 0.6667, 0.1682], ["Si", 0.3333, 0.0, 0.1682], ["Si", 0.1667, 0.1667, 0.1682], ["Si", 0.3333, 0.5, 0.1682], ["Si", 0.5, 0.8333, 0.1682], ["Si", 0.5, 0.3333, 0.1682], ["Si", 0.6667, 0.6667, 0.1682], ["Si", 0.8333, 0.0, 0.1682], ["Si", 0.6667, 0.1667, 0.1682], ["Si", 0.8333, 0.5, 0.1682], ["Si", 0.0, 0.8333, 0.1682], ["Si", 0.0, 0.3333, 0.1682], ["C", 1.0, 0.5, 0.1821], ["C", 0.1667, 0.8333, 0.1821], ["C", 0.0, 0.0, 0.1821], ["C", 0.1667, 0.3333, 0.1821], ["C", 0.3333, 0.6667, 0.1821], ["C", 0.3333, 0.1667, 0.1821], ["C", 0.5, 0.5, 0.1821], ["C", 0.6667, 0.8333, 0.1821], ["C", 0.5, 1.0, 0.1821], ["C", 0.6667, 0.3333, 0.1821], ["C", 0.8333, 0.6667, 0.1821], ["C", 0.8333, 0.1667, 0.1821], ["Si", 1.0, 0.5, 0.2243], ["Si", 0.1667, 0.8333, 0.2243], ["Si", 0.0, 0.0, 0.2243], ["Si", 0.1667, 0.3333, 0.2243], ["Si", 0.3333, 0.6667, 0.2243], ["Si", 0.3333, 0.1667, 0.2243], ["Si", 0.5, 0.5, 0.2243], ["Si", 0.6667, 0.8333, 0.2243], ["Si", 0.5, 1.0, 0.2243], ["Si", 0.6667, 0.3333, 0.2243], ["Si", 0.8333, 0.6667, 0.2243], ["Si", 0.8333, 0.1667, 0.2243], ["C", 0.1667, 0.6667, 0.2383], ["C", 0.3333, 0.0, 0.2383], ["C", 0.1667, 0.1667, 0.2383], ["C", 0.3333, 0.5, 0.2383], ["C", 0.5, 0.8333, 0.2383], ["C", 0.5, 0.3333, 0.2383], ["C", 0.6667, 0.6667, 0.2383], ["C", 0.8333, 0.0, 0.2383], ["C", 0.6667, 0.1667, 0.2383], ["C", 0.8333, 0.5, 0.2383], ["C", 0.0, 0.8333, 0.2383], ["C", 0.0, 0.3333, 0.2383], ["H", 0.1667, 0.6667, 0.2621], ["H", 0.3333, 0.0, 0.2621], ["H", 0.1667, 0.1667, 0.2621], ["H", 0.3333, 0.5, 0.2621], ["H", 0.5, 0.8333, 0.2621], ["H", 0.5, 0.3333, 0.2621], ["H", 0.6667, 0.6667, 0.2621], ["H", 0.8333, 0.0, 0.2621], ["H", 0.6667, 0.1667, 0.2621], ["H", 0.8333, 0.5, 0.2621], ["H", 0.0, 0.8333, 0.2621], ["H", 0.0, 0.3333, 0.2621], ["O", 0.8903, 0.8676, 0.7425], ["O", 0.2923, 0.9579, 0.8985], ["Nd", 0.2319, 0.1019, 0.8592], ["Nd", 0.9288, 0.8495, 0.6858], ["O", 0.4504, 0.7252, 0.8453], ["Nd", 0.0115, 0.4608, 0.8674], ["O", 0.1602, 0.347, 0.9633], ["O", 0.3143, 0.1361, 0.9631], ["O", 0.9505, 0.14, 0.7795], ["O", 0.184, 0.6924, 0.8545], ["O", 0.0161, 0.563, 0.9125], ["O", 0.4819, 0.8117, 0.6986], ["O", 0.1648, 0.4023, 0.8418], ["O", 0.8197, 0.1701, 0.6486], ["Zr", 0.6457, 0.0362, 0.6813], ["O", 0.9945, 0.4947, 0.9655], ["O", 0.4925, 0.9867, 0.6463], ["O", 0.823, 0.7717, 0.8162], ["O", 0.6523, 0.8266, 0.6454], ["O", 0.7295, 0.7903, 0.8701], ["Zr", 0.2333, 0.3144, 0.6903], ["Nd", 0.6477, 0.3575, 0.8607], ["O", 0.3213, 0.6617, 0.965], ["Nd", 0.0114, 0.9617, 0.7914], ["Nd", 0.7488, 0.7651, 0.9252], ["O", 0.6017, 0.7051, 0.775], ["O", 0.7053, 0.9579, 0.8243], ["O", 0.8857, 0.5534, 0.7097], ["Nd", 0.3632, 0.5035, 0.8687], ["O", 0.4281, 0.3188, 0.8793], ["Zr", 0.1729, 0.5392, 0.9358], ["O", 0.1038, 0.3614, 0.9068], ["O", 0.3349, 0.6739, 0.6484], ["O", 0.5195, 0.0188, 0.9621], ["O", 0.6862, 0.3406, 0.6483], ["Zr", 0.4576, 0.3753, 0.7926], ["Zr", 0.0566, 0.6864, 0.7407], ["O", 0.075, 0.3358, 0.7122], ["O", 0.6692, 0.8527, 0.9617], ["O", 0.7101, 0.2751, 0.9119], ["Zr", 0.7325, 0.6541, 0.7514], ["O", 0.334, 0.4569, 0.7721], ["Nd", 0.4673, 0.3158, 0.9315], ["Nd", 0.5961, 0.0773, 0.8063], ["O", 0.4455, 0.8811, 0.7784], ["O", 0.6794, 0.6539, 0.7044], ["Nd", 0.9099, 0.1075, 0.7302], ["O", 0.8462, 0.0542, 0.9112], ["Nd", 0.3787, 0.6665, 0.7472], ["O", 0.1145, 0.1115, 0.7108], ["O", 0.798, 0.225, 0.8519], ["O", 0.523, 0.5128, 0.8283], ["Zr", 0.1566, 0.9474, 0.9309], ["Zr", 0.9114, 0.7727, 0.8575], ["Nd", 0.2348, 0.7942, 0.8076], ["O", 0.9874, 0.0448, 0.8541], ["Zr", 0.2957, 0.8187, 0.6813], ["O", 0.0991, 0.886, 0.8331], ["Nd", 0.2937, 0.067, 0.7285], ["O", 0.1819, 0.1415, 0.9127], ["O", 0.8357, 0.6576, 0.9622], ["O", 0.7622, 0.2132, 0.7064], ["O", 0.505, 0.5041, 0.6487], ["O", 0.1629, 0.3368, 0.6486], ["O", 0.8605, 0.5648, 0.8552], ["O", 0.1625, 0.8249, 0.9635], ["O", 0.1681, 0.8226, 0.6467], ["O", 0.1393, 0.8535, 0.7059], ["Nd", 0.1221, 0.3622, 0.7933], ["O", 0.6666, 0.3421, 0.9644], ["O", 0.2556, 0.2012, 0.8034], ["O", 0.0059, 0.0006, 0.9612], ["O", 0.1524, 0.6003, 0.7706], ["O", 0.4118, 0.9799, 0.8401], ["O", 0.493, 0.4947, 0.9616], ["O", 0.322, 0.65, 0.9028], ["O", 0.8898, 0.6306, 0.7683], ["O", 0.3775, 0.5183, 0.7032], ["O", 0.5618, 0.2762, 0.8129], ["Zr", 0.8283, 0.4876, 0.9354], ["Zr", 0.8009, 0.0359, 0.8641], ["O", 0.4373, 0.0145, 0.7007], ["O", 0.8477, 0.1729, 0.9622], ["O", 0.8333, 0.6656, 0.6482], ["Zr", 0.6195, 0.7393, 0.8207], ["Nd", 0.9568, 0.4109, 0.6843], ["Nd", 0.6303, 0.4216, 0.6909], ["O", 0.9793, 0.8349, 0.9035], ["O", 0.0139, 0.0074, 0.6472], ["O", 0.1864, 0.6435, 0.7088], ["O", 0.5877, 0.9634, 0.8928], ["Zr", 0.672, 0.0822, 0.9308], ["O", 0.7627, 0.9498, 0.6952], ["O", 0.5771, 0.4294, 0.7536], ["O", 0.6921, 0.525, 0.9108], ["Zr", 0.0363, 0.1811, 0.9327], ["Zr", 0.3719, 0.8346, 0.8758], ["Zr", 0.5343, 0.6786, 0.6782], ["O", 0.1625, 0.885, 0.7661], ["O", 0.3913, 0.265, 0.6955]]}, "definitions": "The barrier for holes is the channel's valence edge less the insulator's, and that for electrons is the insulator's conduction edge less the channel's. By our own rule, the glass's valence edge passes over one filled level for every 20 anions, which in oxides usually puts it 0.2 to 0.7 eV under the highest, and with nitrogen can put it further. Its conduction edge passes over up to as many empty levels that are spread over fewer than ten atoms.", "run_times": ["r²SCAN and HSE06 on the channel's crystal in our DFT code (8 atoms): 8 s on 16 vCPUs (Intel Xeon).", "melt, quench and vibrations of the glass with PET-MAD, 6 runs (99 atoms): 1,212 to 2,314 s each on 4 vCPUs (AMD EPYC, Intel Xeon).", "r²SCAN relaxation of the glass in our DFT code, 6 runs (99 atoms): 131 to 801 s each on 16 vCPUs (AMD EPYC, Intel Xeon).", "levels of the glass in our DFT code, once with HSE06 and twice with dielectric-dependent PBE0, 6 runs (99 atoms): 216 to 398 s each on 16 vCPUs (AMD EPYC).", "melt and quench of the insulator on the channel with PET-MAD, 10 runs (268 atoms): 650 to 2,106 s each on 16 vCPUs (AMD EPYC, Intel Xeon).", "r²SCAN relaxation of the stack in our DFT code, 10 runs (364 atoms): 235 to 566 s each on 16 vCPUs (AMD EPYC, Intel Xeon)."]}